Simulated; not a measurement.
{"layers_of": "NH3", "formula": "H3N", "series": "Only the coverage changes.", "face": "Mo(111)", "about": "Part of a network of reactions for the thermal atomic layer deposition of Mo on itself. The slab was cut from the crystal at rev-vdW-DF2's lattice (a = 3.149 Å), and is 9.7 Å thick, with its lowest 50% of atoms held. In rev-vdW-DF2 its surface energy is 8% above that of the lowest face that was tried, (110). In rev-vdW-DF2's tests of this slab with Cl, CO and an adatom, a finer k-mesh than the energies' moved an energy of adsorption by up to 0.03 eV (1.5%), a wider cell (where the site was the same) by 0.010 eV (0.6%), and more held layers by 0.06 eV (3.7%), where the percentages are of those energies' mean size.", "method": "Plane-wave PAW DFT in our DFT code. rev-vdW-DF2 made the structures and vibrations, from starts that learned potentials proposed, and r²SCAN+rVV10, optB88-vdW and RPBE are single points on those structures. optB88-vdW is close kin to rev-vdW-DF2, so their agreement shows little. RPBE has no dispersion, so it binds large fragments too weakly, to the slab and to each other. A star marks what is adsorbed. Energies are electronic, with no zero-point energy unless they say so. PET-MAD ran with D3 dispersion. The slab is Mo84, with its lowest 42 atoms held, in a cell of 1.20 nm² by 27.5 Å, with a dipole correction. Its k-mesh is 2×2 shifted for structures and 3×3 shifted for energies, which are extrapolated from a Gaussian smearing of 0.2 eV. Each energy had a search for lower electronic states. rev-vdW-DF2's also tested for a magnet, and the other methods have spin only where it found one. Each layer is the lowest that was found with every copy whole and touching the slab, and with no atom of the slab over about 1.8 Å from its site. It has to repeat with the cell, so an order that doesn't fit is missed. Copies may not come within bonding distance, of about 1.25 single bonds, except by metal, Si or B atoms, or as bare P. Nothing here tests a layer against breaking up, or against a compound of the film.", "known_errors": ["Against 9 binding energies of H, O and small molecules on Ru, Rh and Ir, derived from measurements, the mean absolute error was 0.33 eV (29% of the mean size) in rev-vdW-DF2, 0.49 (43%) in r²SCAN+rVV10, 0.33 (29%) in optB88-vdW and 0.29 (25%) in RPBE. In rev-vdW-DF2, all of them were too strong. RPBE's error is mostly that of NH₃ and two alkanes, which it binds too weakly or not at all. In rev-vdW-DF2, 7 differences between them of over 0.2 eV (0.61 on average) were 25% off, and 100% had the right sign. So rev-vdW-DF2 missed our pass mark (0.2 eV and 25%, with differences under 50% off and 85% right in sign). Trends between faces are barely tested. No measured case had a halogen, a precursor or a large ligand, or was on Mo or a compound.", "Against the 7 densest layers seen in vacuum on Ru and Rh, the mean absolute error was 0.10 of a layer (17% of the mean size) in rev-vdW-DF2, 0.14 (23%) in r²SCAN+rVV10, 0.10 (17%) in optB88-vdW and 0.08 (14%) in RPBE. Ours end where one more molecule binds by under 30 kT, partly at assumed temperatures, and Cl's and Br's were 56% and 31% too dense in rev-vdW-DF2, though slow sticking may limit the measured ones. Against 2 measured falls of binding with coverage on Ru, the mean absolute error was 0.18 eV (41% of the mean size) in rev-vdW-DF2, 0.15 (34%) in r²SCAN+rVV10, 0.18 (40%) in optB88-vdW and 0.07 (16%) in RPBE. So rev-vdW-DF2 met our pass mark (20% in the layers, and 0.2 eV and 50% in the falls). No measured case was of a large ligand, or on Mo or a compound.", "For 42 random fragments and faces, a search twice as long from another seed differed by 0.010 eV a copy on average over 216 counts (4% of their mean change with coverage), and 0.24 at worst, where no atom of the slab had moved by over 0.8 Å. Where one had, it was 0.037 eV a copy on average over 69 counts (11% of their mean change with coverage), and 0.23 at worst.", "In 54 random cases with no spin in the narrower cells, VASP's r²SCAN+rVV10 gave the changes in a copy's mean energy with coverage within 0.011 eV of this program's on average (2.4% of their mean size), and 0.05 eV at worst."], "search": "At each count the learned potential PET-MAD began 80 to 96 relaxations, of ordered and random arrangements and of changes to the lowest. Another learned potential also ranked the lowest, with short anneals. DFT relaxed up to 4 of each count, and a lower one may exist.", "reaction": "NH3(g) → NH3*", "how_to_read": "A further copy's energy is the mean for those added since the row before. Structures have z from the clean slab's highest atom, and leave out H. Distances between copies leave out H. Only the last listed copy vibrates, with everything else still, and it needn't be a typical one.", "clean_face_in_rev-vdW-DF2": {"sides_Å": [[11.78, 0.0], [-5.89, 10.2]], "repeats_of_its_smallest_cell": 7, "work_function_eV": 4.27, "highest_atoms_Å": "Mo 2.52 6.31 -1.44; Mo 5.88 3.40 -1.44; Mo 9.25 0.48 -1.44; Mo -1.69 4.86 -1.44; Mo 1.68 1.94 -1.44; Mo -0.85 9.23 -1.44; Mo 6.72 7.77 -1.44; Mo -0.01 6.80 -0.72; Mo 3.36 3.88 -0.72; Mo 6.73 0.97 -0.72; Mo 7.57 5.34 -0.72; Mo -0.85 2.43 -0.72; Mo -3.37 9.71 -0.72; Mo 4.20 8.26 -0.72; Mo 1.67 8.74 0.00; Mo 5.04 5.83 0.00; Mo 8.41 2.91 0.00; Mo -2.53 7.28 0.00; Mo 0.83 4.37 0.00; Mo 4.20 1.45 0.00; Mo -0.01 0.00 0.00"}, "layers": [{"copies": 1, "per_nm²": 0.8, "each_further_copy_eV": {"rev-vdW-DF2": -1.09, "r²SCAN+rVV10": -1.2, "optB88-vdW": -1.09, "RPBE": -0.68, "range": "0.52 eV, 51% of their mean size (0.11 eV without RPBE)", "signs": "agree"}, "in_rev-vdW-DF2": {"copies_by_their_bonds": {"N to 1 Mo": 1}, "bonds_to_the_slab_Å": {"N–Mo": "2.29"}, "mean_bader_charge_e": 0.04, "work_function_eV": 3.64, "largest_move_of_a_slab_atom_Å": 0.07, "the_last_copy's_wavenumbers_cm-1": "51 61 129 308 507 519 1130 1568 1577 3302 3409 3439", "structure_Å": "N 7.71 2.99 2.24"}}, {"copies": 4, "per_nm²": 3.3, "each_further_copy_eV": {"rev-vdW-DF2": -0.95, "r²SCAN+rVV10": -1.03, "optB88-vdW": -0.95, "RPBE": -0.51, "range": "0.52 eV, 60% of their mean size (0.08 eV without RPBE)", "signs": "agree"}, "mean_of_all_copies_eV": {"rev-vdW-DF2": -0.98, "r²SCAN+rVV10": -1.08, "optB88-vdW": -0.98, "RPBE": -0.55}, "in_rev-vdW-DF2": {"copies_by_their_bonds": {"N to 1 Mo": 4}, "bonds_to_the_slab_Å": {"N–Mo": "2.31"}, "to_the_nearest_other_copy_Å": "4.64 to 4.88", "mean_bader_charge_e": -0.03, "work_function_eV": 2.56, "largest_move_of_a_slab_atom_Å": 0.07, "the_last_copy's_wavenumbers_cm-1": "61 91 131 295 496 515 1097 1545 1561 3241 3366 3422", "structure_Å": "N -0.04 4.77 2.14; N 4.52 0.48 2.12; N 5.49 5.01 2.15; N 4.90 10.19 2.13"}}, {"copies": 7, "per_nm²": 5.8, "each_further_copy_eV": {"rev-vdW-DF2": -0.7, "r²SCAN+rVV10": -0.72, "optB88-vdW": -0.71, "RPBE": -0.22, "range": "0.50 eV, 85% of their mean size (0.02 eV without RPBE)", "signs": "agree"}, "mean_of_all_copies_eV": {"rev-vdW-DF2": -0.86, "r²SCAN+rVV10": -0.92, "optB88-vdW": -0.86, "RPBE": -0.41}, "in_rev-vdW-DF2": {"copies_by_their_bonds": {"N to 1 Mo": 7}, "bonds_to_the_slab_Å": {"N–Mo": "2.33"}, "to_the_nearest_other_copy_Å": "4.45", "mean_bader_charge_e": -0.1, "work_function_eV": 2.27, "largest_move_of_a_slab_atom_Å": 0.06, "the_last_copy's_wavenumbers_cm-1": "88 94 110 276 481 490 1067 1530 1534 3174 3327 3395", "structure_Å": "N 4.51 0.45 2.12; N 5.35 4.83 2.12; N 0.30 -1.00 2.12; N 1.14 3.37 2.12; N 1.98 7.74 2.12; N 8.72 1.91 2.12; N -2.23 6.28 2.12"}}, {"copies": 9, "per_nm²": 7.5, "each_further_copy_eV": {"rev-vdW-DF2": -0.31, "r²SCAN+rVV10": -0.36, "optB88-vdW": -0.34, "RPBE": 0.33, "range": "0.69 eV, 206% of their mean size (0.05 eV without RPBE)", "signs": "differ, but only by RPBE's"}, "mean_of_all_copies_eV": {"rev-vdW-DF2": -0.74, "r²SCAN+rVV10": -0.8, "optB88-vdW": -0.75, "RPBE": -0.25}, "in_rev-vdW-DF2": {"copies_by_their_bonds": {"N to 1 Mo": 9}, "bonds_to_the_slab_Å": {"N–Mo": "2.35 to 2.38"}, "to_the_nearest_other_copy_Å": "2.82 to 3.67", "mean_bader_charge_e": -0.12, "work_function_eV": 2.29, "largest_move_of_a_slab_atom_Å": 0.2, "the_last_copy's_wavenumbers_cm-1": "75 104 177 257 397 419 1046 1549 1566 3202 3338 3380", "structure_Å": "N 1.23 0.45 2.06; N 4.29 4.87 2.14; N -2.16 6.26 2.11; N 10.16 0.26 1.95; N 1.78 7.81 2.18; N 4.73 0.41 2.10; N 7.41 2.93 2.16; N 6.05 7.07 1.95; N 0.52 3.92 2.35"}}, {"copies": 11, "per_nm²": 9.2, "each_further_copy_eV": {"rev-vdW-DF2": -0.06, "r²SCAN+rVV10": -0.17, "optB88-vdW": -0.07, "RPBE": 0.67, "range": "0.84 eV, 346% of their mean size (0.11 eV without RPBE)", "signs": "differ, but only by RPBE's"}, "mean_of_all_copies_eV": {"rev-vdW-DF2": -0.62, "r²SCAN+rVV10": -0.68, "optB88-vdW": -0.63, "RPBE": -0.08}, "in_rev-vdW-DF2": {"copies_by_their_bonds": {"N to 1 Mo": 11}, "bonds_to_the_slab_Å": {"N–Mo": "2.33 to 2.45"}, "to_the_nearest_other_copy_Å": "2.78 to 3.30", "mean_bader_charge_e": -0.12, "work_function_eV": 2.35, "largest_move_of_a_slab_atom_Å": 0.18, "the_last_copy's_wavenumbers_cm-1": "155 190 210 262 553 566 1063 1499 1534 3001 3257 3349", "structure_Å": "N -0.65 4.64 1.95; N -4.73 9.93 2.16; N 4.87 2.89 1.98; N 3.47 5.74 2.00; N 10.19 0.21 1.95; N -1.22 10.26 1.98; N 8.18 2.79 2.44; N 6.12 6.73 1.98; N 1.45 8.25 2.39; N -2.50 7.17 2.50; N 1.66 3.09 2.02"}}, {"copies": 12, "per_nm²": 10.0, "each_further_copy_eV": {"rev-vdW-DF2": 0.14, "r²SCAN+rVV10": 0.07, "optB88-vdW": 0.11, "RPBE": 0.92, "range": "0.85 eV, 274% of their mean size (0.07 eV without RPBE)", "signs": "agree"}, "mean_of_all_copies_eV": {"rev-vdW-DF2": -0.55, "r²SCAN+rVV10": -0.62, "optB88-vdW": -0.56, "RPBE": 0.0}, "in_rev-vdW-DF2": {"copies_by_their_bonds": {"N to 1 Mo": 12}, "bonds_to_the_slab_Å": {"N–Mo": "2.33 to 2.46"}, "to_the_nearest_other_copy_Å": "2.77 to 3.27", "mean_bader_charge_e": -0.12, "work_function_eV": 2.39, "largest_move_of_a_slab_atom_Å": 0.23, "the_last_copy's_wavenumbers_cm-1": "126 200 271 282 474 558 1052 1477 1547 3134 3258 3287", "structure_Å": "N 5.42 1.19 2.16; N 0.68 8.02 2.16; N 2.78 1.99 1.95; N -2.31 5.79 1.98; N 6.24 8.45 1.95; N -0.22 1.07 2.24; N 2.92 9.74 1.97; N 3.59 6.47 1.96; N 5.71 4.63 2.01; N 8.50 2.81 2.51; N 0.82 4.54 2.51; N -2.37 8.66 2.00"}}], "denser_layers": "With 13 copies DFT's relaxations left no such layer: a copy rose out of contact with the slab (1 start). So the last row is where the search ended, and a real layer may saturate before or after it.", "lower_structures": ["In rev-vdW-DF2, with 12 in the cell, a start in which a copy rose out of contact with the slab ended 0.21 eV a cell lower, so that layer is at best metastable."], "whether_the_methods_agree_on_further_copies": {"margin_eV": 0.05, "on_each_member's_sign": {"agree": 4, "disagree": 2}, "on_each_pair's_order": {"agree": 15, "disagree": 0}}, "at_equilibrium": {"about": "Which of these counts, or none, has the lowest free energy under 10 Pa of NH3 as an ideal gas. Every copy is given the last one's harmonic vibrations, or the nearest row's where that copy isn't bound as most are, with modes under 50 cm⁻¹ raised to that. The entropy of their arrangement is left out, so it's rough, and it says nothing of how fast the layer forms, or of whether it reacts instead.", "°C": [200, 300, 400], "copies": {"rev-vdW-DF2": [1, 0, 0], "r²SCAN+rVV10": [1, 0, 0], "optB88-vdW": [1, 0, 0], "RPBE": [0, 0, 0]}, "the_next_lowest_in_rev-vdW-DF2": ["0, at +0.01 eV a cell", "1, at +0.20 eV a cell", "1, at +0.40 eV a cell"]}, "run_times": ["a search for a fragment's layers with the learned potential PET-MAD (140 atoms): 2,942 s on 16 vCPUs (AMD EPYC).", "anneals by molecular dynamics, and relaxations with a learned potential, and not DFT, 7 runs (88 to 136 atoms): 96 to 173 s each on one shared H100.", "relaxations with a learned potential, and not DFT, 7 runs (88 to 136 atoms): 1 to 3 s each on one shared H100.", "rev-vdW-DF2 relaxation of a slab in our DFT code, 25 runs (84 to 136 atoms): 71 to 1,272 s each on 16 vCPUs (AMD EPYC, Intel Xeon).", "rev-vdW-DF2 single point on a slab in our DFT code, with a search for lower electronic states, 5 runs (84 to 132 atoms): 73 to 1,660 s each on 16 vCPUs (AMD EPYC, Intel Xeon).", "r²SCAN+rVV10 single point on a slab in our DFT code, with a search for lower electronic states, 7 runs (84 to 132 atoms): 220 to 915 s each on 16 vCPUs (AMD EPYC, Intel Xeon).", "optB88-vdW single point on a slab in our DFT code, with a search for lower electronic states, 7 runs (84 to 132 atoms): 70 to 222 s each on 16 vCPUs (AMD EPYC, Intel Xeon).", "RPBE single point on a slab in our DFT code, with a search for lower electronic states, 7 runs (84 to 132 atoms): 67 to 208 s each on 16 vCPUs (AMD EPYC, Intel Xeon).", "rev-vdW-DF2 force constants of an adsorbate by finite differences in our DFT code, 6 runs (88 to 132 atoms): 471 to 1,761 s each on 16 vCPUs (AMD EPYC).", "a run of our DFT code that needed more memory, 3 runs (100 to 128 atoms): 657 to 1,846 s each on 16 vCPUs (AMD EPYC, Intel Xeon).", "rev-vdW-DF2 single point on a slab in our DFT code, with a search for lower electronic states, 3 runs (100 to 128 atoms): 486 to 588 s each on 32 vCPUs (AMD EPYC, Intel Xeon)."]}